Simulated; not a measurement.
{"formula": "MnWO3F2", "space_group": "Cmcm", "property": "orbital make-up of the electronic states", "method": {"name": "r²SCAN+U (U = 1.7 eV on Mn and 3 eV on W), with Löwdin's projections of the states", "program": "our DFT code", "known_error": "In our tests on eleven compounds of Cr to Ni, VASP's U, which acts on other orbitals than our DFT code's, gave the d states 1 to 9 points more of the valence edge, in one made the lowest empty state another band's, and moved the d states' centre up by up to 0.4 eV and the anion's p down by up to 0.6 in the five where those were compared, while another choice of orbitals often changes a share by 10 to 60% of itself."}, "notes": ["Our DFT code projects the states on free atoms' orbitals, made orthogonal by Löwdin's method, and our own script averages over energy, so counts and shares are approximate.", "A shell's centre is the mean energy of the middle 80% of its filled states, over all its element's atoms, and its marks are the means around their 10% and 90% points. Its count includes its share of the bonds, so a formally empty shell has one too.", "What a shell has below the lowest energy that is counted, as in the 2s bands of N, O and F, is left out, so its count can be short.", "Energies are from the valence-band top, and states are counted down to −12 eV. A shell may have gaps between its marks, so its centre is a mean and needn't be a level. Weight in a distant band can pull a mark far out, and the centre too.", "The U lowers the filled states of the shell that it acts on and raises the empty ones, so these figures depend on its size.", "The shares of the highest filled and the lowest empty state are means over any states that are degenerate with them. Those within 0.3 eV can differ, since a flatter band nearby can outweigh that state.", "The rest of the states lies in shells that aren't named, such as most elements' outer s, or in no orbital, as between the atoms. Most metals' empty p shells aren't projected on, so their neighbours' counts and shares take in part of that weight.", "These states are calculated without spin–orbit coupling, which would split W 5d.", "The remaining notes are on the crystal's structure and ground state.", "In our tests on oxides of divalent Mn or Ni, the gap in r²SCAN with a U was mostly too narrow, by up to 1.8 eV.", "r²SCAN+U can choose the wrong magnetic order, or give one to a crystal that really has none."], "values": {"filled_shells": {"Mn 3d": {"electrons_per_atom": 5.1, "centre_eV": -2.06, "lower_mark_eV": -4.9, "upper_mark_eV": -0.4}, "W 5d": {"electrons_per_atom": 3.0, "centre_eV": -5.24, "lower_mark_eV": -6.8, "upper_mark_eV": -3.1}, "O 2p": {"electrons_per_atom": 4.8, "centre_eV": -3.58, "lower_mark_eV": -6.3, "upper_mark_eV": -1.6}, "F 2p": {"electrons_per_atom": 5.7, "centre_eV": -4.46, "lower_mark_eV": -6.3, "upper_mark_eV": -2.7}}, "shares_within_0.3_eV_of_the_valence_band_top_percent": {"Mn 3d": 62, "O 2p": 18, "F 2p": 10, "W 5d": 3, "the rest": 6}, "shares_within_0.3_eV_of_the_conduction_band_bottom_percent": {"W 5d": 65, "O 2p": 27, "Mn 3d": 3, "F 2p": 2, "the rest": 3}, "shares_of_the_highest_filled_state_percent": {"Mn 3d": 61, "O 2p": 18, "F 2p": 13, "W 5d": 2, "the rest": 6}, "shares_of_the_lowest_empty_state_percent": {"W 5d": 66, "O 2p": 28, "Mn 3d": 3, "F 2p": 1, "the rest": 2}}, "structure": {"cell": {"a": 3.668, "b": 10.369, "c": 9.787}, "sites": [["Mn", "4a", 0, 0, 0], ["W", "4c", 0, 0.2737, 0.25], ["O", "4c", 0, 0.8194, 0.25], ["O", "8f", 0, 0.1667, 0.112], ["F", "8f", 0, 0.4331, 0.111]], "relaxed_in": "r²SCAN+U (U = 1.7 eV on Mn and 3 eV on W)", "starting_structure": "a calculated one from the Open Quantum Materials Database"}, "ground_state": {"method": "r²SCAN+U", "program": "our DFT code", "energy_above_hull_meV_per_atom": 0, "magnetic_order": "antiferromagnetic"}, "notes_on_the_results": {"notes": ["The remaining notes are on the crystal's structure and ground state.", "The crystal's relaxation began in space group P2_1/m with 14 atoms in the primitive cell, and ended within 0.03 Å of the higher symmetry of space group Cmcm."]}, "run_times": {"this_property": ["Our DFT code, r²SCAN+U single point with density of states (28 atoms, 60 k-points, 528-point k-mesh for the density of states, spin-polarised): 1.7 min on 16 vCPUs (AMD EPYC)."]}}